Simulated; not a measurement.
{"series": "H₂ splitting across Sn–O in amorphous films", "what_changes": "the film", "about": "These values are gathered from the members' own records, and the series may have further members that aren't given here. A pair of members is compared in the methods that have both. The methods disagree on it if two put it in opposite orders, each by more than any stated margin, and it's otherwise too close to tell if one is within that margin. Signs are counted likewise. A percentage is null where the mean size is within the margin. Agreement between methods doesn't show that they're right.", "quantities": [{"quantity": "the lowest top over the free gas, in eV", "methods_and_checks": ["Plane-wave PAW DFT in VASP 6.6.1, at Γ, in periodic amorphous cells with no surface, which a learned potential quenched or annealed and DFT relaxed. The learned potential PET-MAD searched the bonds, and r²SCAN+rVV10 repeated a few. The other methods are single points at its structures. A molecule H–Y splits across a bond M–X, to give M–Y and X–H. It reacts, with no second one to help it, and energies have no zero-point term. A top is a path's highest saddle, and its barrier counts from the lowest minimum found before it, inside the film. A lowest value is among the few bonds that DFT repeated, and a typical one is a mean over about three near the potential's median. Energies over the free gas include the strain of making room in a cell of fixed volume, which a surface would spare, and which can outweigh the bonds' own energies in a dense film or for a large molecule. At a metal, Y usually ends among several cations, of which M is only one and needn't be the nearest, so a film's different bonds can give much the same products. In a silicate X may have no second Si, so that the reaction there cuts no bridge between two Si. These reactions missed our thin check against measurements: the lowest energies of reaction were about 1.1 eV (530%) too low, the measured ones lay between our lowest and typical ones, and one of three orders was wrong. In small molecules all four functionals put such tops about 0.2 eV (15%) under CCSD(T)'s, so their agreement doesn't bound the error. A typical value is also unsure by about 0.2 eV (11 to 27%), from the choice of bonds. In films with a metal, a harder search moved values by up to 0.4 eV (about half their size), and a large molecule's typical ones by far more."], "members": [{"member": "amorphous SnO₂", "note": "M and X stay bonded.", "r²SCAN+rVV10": 0.49, "r²SCAN": 0.6, "rev-vdW-DF2": 0.8, "PBE0-D3(BJ)": 0.32}, {"member": "amorphous ZnSnO₃", "note": "Of the 6 bonds studied, the molecule falls apart from a start with the bond already open at 2. The lowest start from which it falls apart lies about 1.4 eV over the free gas, in r²SCAN+rVV10. M and X stay bonded. It isn't known whether the film goes back to what it was once the gas is taken away. The path's stretches weren't all joined by saddles' own descents, so it may have a further hump.", "r²SCAN+rVV10": 1.11, "r²SCAN": 1.27, "rev-vdW-DF2": 1.04, "PBE0-D3(BJ)": 1.24}], "agreement": {"margin": 0.1, "all methods": {"on_each_member's_sign": {"agree": 2, "disagree": 0}, "on_each_pair's_order": {"agree": 1, "disagree": 0}}, "r²SCAN against r²SCAN+rVV10": {"on_each_member's_sign": {"agree": 2, "disagree": 0}, "on_each_pair's_order": {"agree": 1, "disagree": 0}, "mean_difference": 0.135, "mean_absolute_difference_as_percent_of_the_mean_size": 16.9, "mean_absolute_difference_in_changes_between_members_as_percent_of_their_mean_size": 8.1}, "rev-vdW-DF2 against r²SCAN+rVV10": {"on_each_member's_sign": {"agree": 2, "disagree": 0}, "on_each_pair's_order": {"agree": 1, "disagree": 0}, "mean_difference": 0.12, "mean_absolute_difference_as_percent_of_the_mean_size": 23.8, "mean_absolute_difference_in_changes_between_members_as_percent_of_their_mean_size": 61.3}, "PBE0-D3(BJ) against r²SCAN+rVV10": {"on_each_member's_sign": {"agree": 2, "disagree": 0}, "on_each_pair's_order": {"agree": 1, "disagree": 0}, "mean_difference": -0.02, "mean_absolute_difference_as_percent_of_the_mean_size": 18.7, "mean_absolute_difference_in_changes_between_members_as_percent_of_their_mean_size": 48.4}}}, {"quantity": "the barrier at the bond with the lowest top, in eV", "methods_and_checks": ["Plane-wave PAW DFT in VASP 6.6.1, at Γ, in periodic amorphous cells with no surface, which a learned potential quenched or annealed and DFT relaxed. The learned potential PET-MAD searched the bonds, and r²SCAN+rVV10 repeated a few. The other methods are single points at its structures. A molecule H–Y splits across a bond M–X, to give M–Y and X–H. It reacts, with no second one to help it, and energies have no zero-point term. A top is a path's highest saddle, and its barrier counts from the lowest minimum found before it, inside the film. A lowest value is among the few bonds that DFT repeated, and a typical one is a mean over about three near the potential's median. Energies over the free gas include the strain of making room in a cell of fixed volume, which a surface would spare, and which can outweigh the bonds' own energies in a dense film or for a large molecule. At a metal, Y usually ends among several cations, of which M is only one and needn't be the nearest, so a film's different bonds can give much the same products. In a silicate X may have no second Si, so that the reaction there cuts no bridge between two Si. These reactions missed our thin check against measurements: the lowest energies of reaction were about 1.1 eV (530%) too low, the measured ones lay between our lowest and typical ones, and one of three orders was wrong. In small molecules all four functionals put such tops about 0.2 eV (15%) under CCSD(T)'s, so their agreement doesn't bound the error. A typical value is also unsure by about 0.2 eV (11 to 27%), from the choice of bonds. In films with a metal, a harder search moved values by up to 0.4 eV (about half their size), and a large molecule's typical ones by far more."], "members": [{"member": "amorphous SnO₂", "note": "M and X stay bonded.", "r²SCAN+rVV10": 0.28, "r²SCAN": 0.27, "rev-vdW-DF2": 0.33, "PBE0-D3(BJ)": 0.25}, {"member": "amorphous ZnSnO₃", "note": "Of the 6 bonds studied, the molecule falls apart from a start with the bond already open at 2. M and X stay bonded. It isn't known whether the film goes back to what it was once the gas is taken away. The path's stretches weren't all joined by saddles' own descents, so it may have a further hump.", "r²SCAN+rVV10": 0.44, "r²SCAN": 0.46, "rev-vdW-DF2": 0.33, "PBE0-D3(BJ)": 0.57}], "agreement": {"margin": 0.1, "all methods": {"on_each_member's_sign": {"agree": 2, "disagree": 0}, "on_each_pair's_order": {"agree": 0, "disagree": 0, "too_close_to_tell": 1}}, "r²SCAN against r²SCAN+rVV10": {"on_each_member's_sign": {"agree": 2, "disagree": 0}, "on_each_pair's_order": {"agree": 1, "disagree": 0}, "mean_difference": 0.005, "mean_absolute_difference_as_percent_of_the_mean_size": 4.2, "mean_absolute_difference_in_changes_between_members_as_percent_of_their_mean_size": 18.8}, "rev-vdW-DF2 against r²SCAN+rVV10": {"on_each_member's_sign": {"agree": 2, "disagree": 0}, "on_each_pair's_order": {"agree": 0, "disagree": 0, "too_close_to_tell": 1}, "mean_difference": -0.03, "mean_absolute_difference_as_percent_of_the_mean_size": 22.2, "mean_absolute_difference_in_changes_between_members_as_percent_of_their_mean_size": 100.0}, "PBE0-D3(BJ) against r²SCAN+rVV10": {"on_each_member's_sign": {"agree": 2, "disagree": 0}, "on_each_pair's_order": {"agree": 1, "disagree": 0}, "mean_difference": 0.05, "mean_absolute_difference_as_percent_of_the_mean_size": 22.2, "mean_absolute_difference_in_changes_between_members_as_percent_of_their_mean_size": 100.0}}}, {"quantity": "the lowest energy of reaction, in eV", "methods_and_checks": ["Plane-wave PAW DFT in VASP 6.6.1, at Γ, in periodic amorphous cells with no surface, which a learned potential quenched or annealed and DFT relaxed. The learned potential PET-MAD searched the bonds, and r²SCAN+rVV10 repeated a few. The other methods are single points at its structures. A molecule H–Y splits across a bond M–X, to give M–Y and X–H. It reacts, with no second one to help it, and energies have no zero-point term. A top is a path's highest saddle, and its barrier counts from the lowest minimum found before it, inside the film. A lowest value is among the few bonds that DFT repeated, and a typical one is a mean over about three near the potential's median. Energies over the free gas include the strain of making room in a cell of fixed volume, which a surface would spare, and which can outweigh the bonds' own energies in a dense film or for a large molecule. At a metal, Y usually ends among several cations, of which M is only one and needn't be the nearest, so a film's different bonds can give much the same products. In a silicate X may have no second Si, so that the reaction there cuts no bridge between two Si. These reactions missed our thin check against measurements: the lowest energies of reaction were about 1.1 eV (530%) too low, the measured ones lay between our lowest and typical ones, and one of three orders was wrong. In small molecules all four functionals put such tops about 0.2 eV (15%) under CCSD(T)'s, so their agreement doesn't bound the error. A typical value is also unsure by about 0.2 eV (11 to 27%), from the choice of bonds. In films with a metal, a harder search moved values by up to 0.4 eV (about half their size), and a large molecule's typical ones by far more."], "members": [{"member": "amorphous SnO₂", "note": "H₂ might instead reduce the cations, with both H on O, which wasn't searched, and may end far lower. M and X stay bonded.", "r²SCAN+rVV10": -0.75, "r²SCAN": -0.61, "rev-vdW-DF2": -0.67, "PBE0-D3(BJ)": -0.85}, {"member": "amorphous ZnSnO₃", "note": "H₂ might instead reduce the cations, with both H on O, which wasn't searched, and may end far lower. M and X stay bonded.", "r²SCAN+rVV10": 0.04, "r²SCAN": 0.17, "rev-vdW-DF2": 0.14, "PBE0-D3(BJ)": 0.03}], "agreement": {"margin": 0.1, "all methods": {"on_each_member's_sign": {"agree": 1, "disagree": 0, "too_close_to_tell": 1}, "on_each_pair's_order": {"agree": 1, "disagree": 0}}, "r²SCAN against r²SCAN+rVV10": {"on_each_member's_sign": {"agree": 1, "disagree": 0, "too_close_to_tell": 1}, "on_each_pair's_order": {"agree": 1, "disagree": 0}, "mean_difference": 0.135, "mean_absolute_difference_as_percent_of_the_mean_size": 34.2, "mean_absolute_difference_in_changes_between_members_as_percent_of_their_mean_size": 1.3}, "rev-vdW-DF2 against r²SCAN+rVV10": {"on_each_member's_sign": {"agree": 1, "disagree": 0, "too_close_to_tell": 1}, "on_each_pair's_order": {"agree": 1, "disagree": 0}, "mean_difference": 0.09, "mean_absolute_difference_as_percent_of_the_mean_size": 22.8, "mean_absolute_difference_in_changes_between_members_as_percent_of_their_mean_size": 2.5}, "PBE0-D3(BJ) against r²SCAN+rVV10": {"on_each_member's_sign": {"agree": 1, "disagree": 0, "too_close_to_tell": 1}, "on_each_pair's_order": {"agree": 1, "disagree": 0}, "mean_difference": -0.055, "mean_absolute_difference_as_percent_of_the_mean_size": 13.9, "mean_absolute_difference_in_changes_between_members_as_percent_of_their_mean_size": 11.4}}}, {"quantity": "a typical top over the free gas, in eV", "methods_and_checks": ["Plane-wave PAW DFT in VASP 6.6.1, at Γ, in periodic amorphous cells with no surface, which a learned potential quenched or annealed and DFT relaxed. The learned potential PET-MAD searched the bonds, and r²SCAN+rVV10 repeated a few. The other methods are single points at its structures. A molecule H–Y splits across a bond M–X, to give M–Y and X–H. It reacts, with no second one to help it, and energies have no zero-point term. A top is a path's highest saddle, and its barrier counts from the lowest minimum found before it, inside the film. A lowest value is among the few bonds that DFT repeated, and a typical one is a mean over about three near the potential's median. Energies over the free gas include the strain of making room in a cell of fixed volume, which a surface would spare, and which can outweigh the bonds' own energies in a dense film or for a large molecule. At a metal, Y usually ends among several cations, of which M is only one and needn't be the nearest, so a film's different bonds can give much the same products. In a silicate X may have no second Si, so that the reaction there cuts no bridge between two Si. These reactions missed our thin check against measurements: the lowest energies of reaction were about 1.1 eV (530%) too low, the measured ones lay between our lowest and typical ones, and one of three orders was wrong. In small molecules all four functionals put such tops about 0.2 eV (15%) under CCSD(T)'s, so their agreement doesn't bound the error. A typical value is also unsure by about 0.2 eV (11 to 27%), from the choice of bonds. In films with a metal, a harder search moved values by up to 0.4 eV (about half their size), and a large molecule's typical ones by far more."], "members": [{"member": "amorphous SnO₂", "note": "It's over 1 bond. The potential found a path of this reaction's own at only 9 of 24 random bonds. M and X stay bonded.", "r²SCAN+rVV10": 2.1, "r²SCAN": 2.24, "rev-vdW-DF2": 2.08, "PBE0-D3(BJ)": 2.13}, {"member": "amorphous ZnSnO₃", "note": "It's over 2 bonds. The potential found a path of this reaction's own at only 6 of 16 random bonds. Of the 3 typical bonds studied, the molecule falls apart from a start with the bond already open at 1. M and X stay bonded at 1 of them.", "r²SCAN+rVV10": 1.81, "r²SCAN": 1.95, "rev-vdW-DF2": 1.81, "PBE0-D3(BJ)": 1.84}], "agreement": {"margin": 0.1, "all methods": {"on_each_member's_sign": {"agree": 2, "disagree": 0}, "on_each_pair's_order": {"agree": 1, "disagree": 0}}, "r²SCAN against r²SCAN+rVV10": {"on_each_member's_sign": {"agree": 2, "disagree": 0}, "on_each_pair's_order": {"agree": 1, "disagree": 0}, "mean_difference": 0.14, "mean_absolute_difference_as_percent_of_the_mean_size": 7.2, "mean_absolute_difference_in_changes_between_members_as_percent_of_their_mean_size": 0.0}, "rev-vdW-DF2 against r²SCAN+rVV10": {"on_each_member's_sign": {"agree": 2, "disagree": 0}, "on_each_pair's_order": {"agree": 1, "disagree": 0}, "mean_difference": -0.01, "mean_absolute_difference_as_percent_of_the_mean_size": 0.5, "mean_absolute_difference_in_changes_between_members_as_percent_of_their_mean_size": 6.9}, "PBE0-D3(BJ) against r²SCAN+rVV10": {"on_each_member's_sign": {"agree": 2, "disagree": 0}, "on_each_pair's_order": {"agree": 1, "disagree": 0}, "mean_difference": 0.03, "mean_absolute_difference_as_percent_of_the_mean_size": 1.5, "mean_absolute_difference_in_changes_between_members_as_percent_of_their_mean_size": 0.0}}}, {"quantity": "a typical energy of reaction, in eV", "methods_and_checks": ["Plane-wave PAW DFT in VASP 6.6.1, at Γ, in periodic amorphous cells with no surface, which a learned potential quenched or annealed and DFT relaxed. The learned potential PET-MAD searched the bonds, and r²SCAN+rVV10 repeated a few. The other methods are single points at its structures. A molecule H–Y splits across a bond M–X, to give M–Y and X–H. It reacts, with no second one to help it, and energies have no zero-point term. A top is a path's highest saddle, and its barrier counts from the lowest minimum found before it, inside the film. A lowest value is among the few bonds that DFT repeated, and a typical one is a mean over about three near the potential's median. Energies over the free gas include the strain of making room in a cell of fixed volume, which a surface would spare, and which can outweigh the bonds' own energies in a dense film or for a large molecule. At a metal, Y usually ends among several cations, of which M is only one and needn't be the nearest, so a film's different bonds can give much the same products. In a silicate X may have no second Si, so that the reaction there cuts no bridge between two Si. These reactions missed our thin check against measurements: the lowest energies of reaction were about 1.1 eV (530%) too low, the measured ones lay between our lowest and typical ones, and one of three orders was wrong. In small molecules all four functionals put such tops about 0.2 eV (15%) under CCSD(T)'s, so their agreement doesn't bound the error. A typical value is also unsure by about 0.2 eV (11 to 27%), from the choice of bonds. In films with a metal, a harder search moved values by up to 0.4 eV (about half their size), and a large molecule's typical ones by far more."], "members": [{"member": "amorphous SnO₂", "note": "It's over 1 bond. The potential found a path of this reaction's own at only 9 of 24 random bonds. M and X stay bonded.", "r²SCAN+rVV10": 1.07, "r²SCAN": 1.21, "rev-vdW-DF2": 1.04, "PBE0-D3(BJ)": 1.05}, {"member": "amorphous ZnSnO₃", "note": "It's over 3 bonds. The potential found a path of this reaction's own at only 6 of 16 random bonds. M and X stay bonded at 1 of them.", "r²SCAN+rVV10": 1.29, "r²SCAN": 1.43, "rev-vdW-DF2": 1.3, "PBE0-D3(BJ)": 1.22}], "agreement": {"margin": 0.1, "all methods": {"on_each_member's_sign": {"agree": 2, "disagree": 0}, "on_each_pair's_order": {"agree": 1, "disagree": 0}}, "r²SCAN against r²SCAN+rVV10": {"on_each_member's_sign": {"agree": 2, "disagree": 0}, "on_each_pair's_order": {"agree": 1, "disagree": 0}, "mean_difference": 0.14, "mean_absolute_difference_as_percent_of_the_mean_size": 11.9, "mean_absolute_difference_in_changes_between_members_as_percent_of_their_mean_size": 0.0}, "rev-vdW-DF2 against r²SCAN+rVV10": {"on_each_member's_sign": {"agree": 2, "disagree": 0}, "on_each_pair's_order": {"agree": 1, "disagree": 0}, "mean_difference": -0.01, "mean_absolute_difference_as_percent_of_the_mean_size": 1.7, "mean_absolute_difference_in_changes_between_members_as_percent_of_their_mean_size": 18.2}, "PBE0-D3(BJ) against r²SCAN+rVV10": {"on_each_member's_sign": {"agree": 2, "disagree": 0}, "on_each_pair's_order": {"agree": 1, "disagree": 0}, "mean_difference": -0.045, "mean_absolute_difference_as_percent_of_the_mean_size": 3.8, "mean_absolute_difference_in_changes_between_members_as_percent_of_their_mean_size": 22.7}}}]}